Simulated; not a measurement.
{"formula": "Rh3CuAl4", "space_group": "Pmmm", "property": "Bader charges", "method": {"name": "r²SCAN, with Bader's analysis of the density", "program": "our DFT code", "known_error": "In our tests on over 100 crystals, our DFT code's and VASP's mean charges of an element differed by 0.01 e in the median, and by about 0.3 e at most, in perchlorates, where our DFT code's match a calculation with all the electrons."}, "notes": ["Sites are numbered by element in the order of the structure's list, and are given only where an element's atoms differ by 0.05 e or more.", "A Bader charge is not an oxidation state: in a salt it's usually smaller, and in an alloy it also counts how the atoms share the space.", "Our own script averages the atoms' charges, and gives any maximum of the density on a bond between two like atoms of a non-metal or metalloid to those atoms.", "Electrons between the atoms, as in an electride, count as an atom's unless the density has a maximum there."], "structure": {"cell": {"a": 2.948, "b": 4.22, "c": 8.478}, "sites": [["Rh", "1a", 0, 0, 0], ["Rh", "2r", 0, 0.5, 0.2501], ["Cu", "1c", 0, 0, 0.5], ["Al", "1f", 0.5, 0.5, 0], ["Al", "1h", 0.5, 0.5, 0.5], ["Al", "2s", 0.5, 0, 0.2507]], "relaxed_in": "r²SCAN", "starting_structure": "a calculated one from the Alexandria database"}, "values": {"mean_charges_e": {"Rh": -2.26, "Cu": -1.13, "Al": 1.98}, "charges_of_unlike_sites_e": {"Rh1": -2.09, "Rh2": -2.35, "Al1": 2.08, "Al2": 1.87, "Al3": 1.98}, "mean_basin_volumes_Å3": {"Rh": 22.2, "Cu": 16.5, "Al": 5.6}}, "ground_state": {"method": "r²SCAN", "program": "our DFT code", "energy_above_hull_meV_per_atom": 40, "magnetic_order": "none"}, "run_times": {"this_property": ["Our DFT code, r²SCAN single point with Bader charges (8 atoms, 840 k-points): 28 s on 4 vCPUs (AMD EPYC)."]}}